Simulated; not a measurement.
{"subject": "a clean grain boundary", "material": "Rh (fcc)", "boundary": "Σ3 (55-7)/(-1-13)[1-10] asymmetric tilt boundary", "method": "Plane-wave PAW DFT in our DFT code, at 0 K, without vibrations or spin–orbit coupling. The cell is a periodic bicrystal of 68 atoms, with two equivalent boundaries about 13 Å apart. r²SCAN relaxed its atoms (to 0.01 eV/Å, from a shaken start in place of the program's test for saddles) and its third vector, with the other two held at r²SCAN's bulk lattice. The boundary's energy is the bicrystal's excess over the perfect crystal, on the same k-points in the plane. The work of separation is the energy to part one boundary into two faces in the same repeat, so it has no plastic work and no larger reconstruction. The faces are as the cut leaves them, and may keep part of the boundary. r²SCAN relaxed the faces on a coarser mesh, and their energy is on the bicrystal's. The values in PBEsol and RPBE are single points on r²SCAN's structures, scaled evenly to each method's own bulk volume. The bicrystal's mesh has 102 k-points, a Gaussian smearing of 0.15 eV is extrapolated to none, and the smooth cutoff's middle is 450 eV in r²SCAN, 450 eV in PBEsol and 450 eV in RPBE. The search for lower electronic states was on for these energies.", "search": "Potentials only proposed the structures. 2,384 trials, many with annealing, varied the grains' slide and the boundary's number of atoms, in repeats of up to 2 coincidence cells. Most ran on the learned potential NEP89, and the learned potential PET-MAD ranked the best. The first two searches, which were independent, ended on the same energy. r²SCAN relaxed 3 candidates, and this is the lowest that ended soundly, or the simplest within 0.003 J/m² plus 0.7% of it. The cut is the weakest that the potential found among 48 flat and wavy ones, with the two weakest compared in r²SCAN.", "lab_check": "This sort missed its lab check, of clean boundaries in metals. The median of three of our higher-energy boundaries stood for a polycrystal. The energies were measured hot, and ours are at 0 K. Works of separation are unchecked.", "our_tests": "These are of samples from all our crystals. Of 62 boundaries searched again, about three times as long and from other seeds, 4 fell by 3 to 5% in energy and no other by over 1%. In 30, grains 1.7 times as thick changed the energy by 1.3% on average (at most 6.5%), and the excess volume by 0.03 Å (10% of its mean). Relaxing 13 again, with no symmetry and the program's own tolerances and test for saddles, left 12 within 0.5%, while one grain of the other transformed. On six, VASP's r²SCAN was within 3% of our DFT code's in the work of separation, and in the energy within 4%, or 0.003 J/m² for a twin of 0.02.", "geometry": {"disorientation_deg": 60.0, "lower_grain's_directions": {"x": "[1-10]", "y": "[-7 -7 -10]"}, "r²SCAN_lattice_constants_A": [3.801, 3.801, 3.801], "in_series": ["the misorientation of the (111) twin, on other planes through [1-10], at 80.0° (the plane's inclination to (111))"]}, "boundary_energy_J_m2": {"r²SCAN": 1.236, "PBEsol": 1.369, "RPBE": 1.116}, "work_of_separation_J_m2": {"r²SCAN": 3.95, "PBEsol": 4.24, "RPBE": 3.08}, "agreement": "The methods agree on the sign of the boundary's energy, and span 20% of r²SCAN's value. The methods agree on the sign of the work of separation, and span 29% of r²SCAN's value.", "r²SCAN_form": {"about": "A bond joins atoms within 3.24 Å. An atom is disturbed if its nearest shells, of twelve or more atoms, lie, as a root mean square, over a tenth of the shortest bond from their places in either grain. A hole's radius is the distance from its middle to the nearest nucleus. Counts are for one boundary.", "excess_volume_A3_per_A2": 0.22, "repeat_in_coincidence_cells": 1, "repeat's_area_A2": 35.9, "the_boundary's_plane_is": "no mirror or glide plane", "disturbed_atoms_per_nm2": 33.4, "net_bonds_missing_per_nm2": 16.7, "bonds_cut_in_separation_per_nm2": 39.0, "shortest_distances_A": {"bicrystal": {"Rh–Rh": 2.42}, "bulk": {"Rh–Rh": 2.69}}, "roomiest_hole's_radius_A": {"bicrystal": 2.12, "bulk": 1.9}}, "r²SCAN_sites": {"about": "The 12 most disturbed of the boundary's unlike sites, and then the bulk's.", "columns": ["element", "height_over_the_boundary_A", "in_each_repeat", "bonds", "shortest_bond_A", "mean_bond_A", "voronoi_volume_A3", "bader_charge_e"], "rows": [["Rh", 0.19, 1, 11, 2.58, 2.72, 14.9, 0.0], ["Rh", 1.32, 1, 11, 2.66, 2.71, 14.8, 0.0], ["Rh", -0.39, 1, 11, 2.55, 2.71, 14.6, 0.0], ["Rh", 0.57, 1, 10, 2.42, 2.59, 13.4, -0.02], ["Rh", -0.71, 1, 11, 2.62, 2.68, 14.5, 0.0], ["Rh", -1.82, 1, 11, 2.66, 2.69, 14.7, -0.02], ["Rh", -1.28, 1, 11, 2.42, 2.65, 13.7, 0.0], ["Rh", -2.21, 1, 11, 2.66, 2.69, 14.5, 0.0], ["Rh", 1.45, 1, 11, 2.55, 2.64, 13.5, -0.03], ["Rh", 1.35, 1, 11, 2.52, 2.7, 14.8, 0.03], ["Rh", 2.36, 1, 11, 2.66, 2.73, 15.2, 0.01], ["Rh", -1.53, 1, 12, 2.63, 2.72, 14.4, -0.03], ["Rh", "bulk", null, 12, 2.69, 2.69, 13.7, 0.0]]}, "r²SCAN_other_forms": [{"repeat_in_coincidence_cells": 1, "boundary_energy_J_m2": 1.238, "excess_volume_A3_per_A2": 0.2}, {"repeat_in_coincidence_cells": 1, "boundary_energy_J_m2": 1.241, "excess_volume_A3_per_A2": 0.27}], "r²SCAN_structure": {"about": "The relaxed bicrystal, in Cartesian Å. One boundary lies at z = 13.21, and the other at about 0.", "cell": [[2.687, 0.0, 0.0], [-1.344, 13.37, 0.0], [-1.344, 1.546, 26.411]], "atoms": ["Rh 0.00 9.02 0.26", "Rh 1.34 11.25 0.58", "Rh 1.34 0.07 1.15", "Rh 0.00 2.47 1.39", "Rh 1.34 4.75 1.69", "Rh 0.00 7.05 2.08", "Rh 1.34 9.31 2.52", "Rh 0.00 11.58 2.93", "Rh 0.00 0.54 3.35", "Rh 1.34 2.86 3.68", "Rh 0.00 5.15 4.02", "Rh 1.34 7.43 4.42", "Rh 0.00 9.70 4.84", "Rh -1.34 12.00 5.20", "Rh 1.34 0.95 5.60", "Rh 0.00 3.25 5.96", "Rh 1.34 5.54 6.33", "Rh 0.00 7.83 6.74", "Rh 1.34 10.12 7.11", "Rh 0.00 12.42 7.48", "Rh 0.00 1.37 7.88", "Rh 1.34 3.67 8.23", "Rh 0.00 5.94 8.65", "Rh 1.34 8.22 9.06", "Rh 0.00 10.51 9.40", "Rh -1.34 12.83 9.72", "Rh 1.34 1.79 10.14", "Rh 0.00 4.06 10.55", "Rh 1.34 6.32 10.99", "Rh 0.00 8.62 11.38", "Rh -1.34 10.90 11.68", "Rh 0.00 13.30 11.92", "Rh 0.00 2.12 12.50", "Rh 1.34 4.35 12.81", "Rh -1.34 7.46 13.40", "Rh 0.00 11.75 13.78", "Rh 1.34 0.95 14.53", "Rh -1.34 9.76 14.56", "Rh 0.00 5.50 14.65", "Rh 1.34 3.40 15.56", "Rh 0.00 7.84 15.74", "Rh -1.34 12.35 15.87", "Rh 0.00 1.42 16.81", "Rh 0.00 10.28 16.90", "Rh -1.34 5.82 16.92", "Rh 0.00 3.80 17.97", "Rh -1.34 8.26 18.03", "Rh 0.00 12.75 18.09", "Rh 1.34 1.79 19.12", "Rh 0.00 6.24 19.18", "Rh -1.34 10.71 19.19", "Rh 1.34 4.21 20.29", "Rh 0.00 8.68 20.30", "Rh -1.34 13.13 20.37", "Rh 0.00 2.17 21.39", "Rh -1.34 6.65 21.45", "Rh 0.00 11.12 21.52", "Rh -1.34 9.10 22.56", "Rh 0.00 4.64 22.58", "Rh 0.00 13.50 22.67", "Rh 1.34 2.56 23.62", "Rh 0.00 7.08 23.75", "Rh -1.34 11.52 23.92", "Rh 0.00 9.41 24.83", "Rh -1.34 5.16 24.93", "Rh -1.34 13.96 24.96", "Rh 0.00 3.17 25.71", "Rh -1.34 7.46 26.08"]}, "notes_on_the_results": {"doubts": ["In r²SCAN the cleaved cell is spin-polarised."]}, "run_times": ["search for the boundary's low forms, on the learned potential NEP89 (in LAMMPS) and the learned potential PET-MAD, 2 runs: 491 to 760 s each on 16 vCPUs (AMD EPYC, Intel Xeon).", "r²SCAN relaxation of the bulk, in our DFT code (1 atoms): 15 s on 16 vCPUs (AMD EPYC).", "r²SCAN relaxation of one form of the boundary, with single points of it and of the perfect crystal, in our DFT code, 3 runs (65 to 68 atoms): 220 to 362 s each on 16 vCPUs (AMD EPYC).", "r²SCAN single points of the bicrystal and the perfect crystal, in our DFT code, 3 runs (65 to 68 atoms): 2,214 to 3,259 s each on 16 vCPUs (AMD EPYC).", "search for the weakest cut, on the learned potential PET-MAD (68 atoms): 125 s on 16 vCPUs (AMD EPYC).", "r²SCAN relaxation and single point of the cleaved cell, in our DFT code, 2 runs (68 atoms): 4,687 to 5,561 s each on 16 vCPUs (AMD EPYC, Intel Xeon).", "PBEsol relaxation of the bulk, in our DFT code (1 atoms): 12 s on 16 vCPUs (AMD EPYC).", "PBEsol single points of the bicrystal and the perfect crystal, in our DFT code (68 atoms): 1,715 s on 16 vCPUs (AMD EPYC).", "PBEsol single point of the cleaved cell, in our DFT code (68 atoms): 540 s on 16 vCPUs (AMD EPYC).", "RPBE relaxation of the bulk, in our DFT code (1 atoms): 13 s on 16 vCPUs (AMD EPYC).", "RPBE single points of the bicrystal and the perfect crystal, in our DFT code (68 atoms): 2,114 s on 16 vCPUs (AMD EPYC).", "RPBE single point of the cleaved cell, in our DFT code (68 atoms): 769 s on 16 vCPUs (AMD EPYC)."]}